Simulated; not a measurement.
{"formula": "ZrAuGa", "space_group": "F-43m", "property": "spin–orbit splittings at the band edges", "method": {"name": "r²SCAN with spin–orbit coupling", "program": "dft", "known_error": "In our tests on 11 semiconductors with no atom heavier than tellurium, r²SCAN's split-off energies were typically 5% under the measured ones (in Carrier and Wei, arXiv:cond-mat/0403409), while its gaps are usually too narrow, and its spin splittings have had only one test against measurement (Sakano et al., arXiv:1205.3005)."}, "notes": ["The bands, and so the gap, were made self-consistent with spin–orbit coupling, with no atom moved.", "The remaining notes are on the crystal's structure and ground state.", "In an intermetallic compound, boride, carbide or silicide of a transition metal, the gap in r²SCAN can be too wide as well as too narrow.", "With spin–orbit coupling a gap in r²SCAN is usually too narrow, so it needn't be nearer the real one than the gap without."], "values": {"r²SCAN_gap_without_the_coupling_eV": 0.79, "r²SCAN_gap_with_the_coupling_eV": 0.66, "valence_top_at": "Γ", "conduction_bottom_at": "X", "valence_split_off_energy_eV": 0.61, "valence_spin_splitting_meV": 0, "conduction_spin_splitting_meV": 0, "conduction_spin_splitting_coefficient_α_eV_Å": 0.14}, "structure": {"cell": {"a": 6.265}, "sites": [["Zr", "4a", 0, 0, 0], ["Au", "4c", 0.25, 0.25, 0.25], ["Ga", "4b", 0.5, 0.5, 0.5]], "relaxed_in": "r²SCAN", "starting_structure": "a calculated one from the Alexandria database"}, "ground_state": {"method": "r²SCAN", "program": "dft", "energy_above_hull_meV_per_atom": 31, "magnetic_order": "none"}, "notes_on_the_results": {"notes": ["Without the coupling, the valence edge at Γ is a threefold level. With it, the edge there is fourfold, counting spins, and a twofold level lies 614 meV lower, which is the split-off energy.", "Without the coupling, the conduction edge isn't a threefold level that lies clear of the other bands, so it gets no split-off energy.", "Spins at the valence edge: the band's two branches lie within 1 meV of each other. At Γ the level is fourfold, or nearly, so no one linear coefficient describes it.", "Spins at the conduction edge: the band's two branches lie within 1 meV of each other. Near X they part by 2αk, with a linear coefficient α of 0.14 eV Å across [1 0 0] and next to nothing along it. The spins turn the opposite way to k as k goes round the point, in Dresselhaus's pattern. Their component along any one axis makes up at most 50% of their squared length, with each direction of k weighted by its splitting squared. The points that are equivalent to it, or nearly, have other axes, and over them all the share is 33%. Rashba's pattern makes up 0% of the spins' squared length, with the same weights.", "The remaining notes are on the crystal's structure and ground state.", "The crystal lies 31 meV per atom above another structure of this formula, one from the Materials Project in space group P-6m2."]}, "run_times": {"this_property": ["r²SCAN+SOC single point with band energies (3 atoms, 6×6×6 k-mesh, with a search for the band edges over many further k-points): 17 s on 4 vCPUs (Intel Xeon)."]}}